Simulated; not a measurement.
{"formula": "TiFe2P2", "space_group": "P-3m1", "property": "relaxed structure and formation energy", "method": {"name": "r²SCAN", "program": "dft", "known_error": "On magnetic metals in our tests, it missed measured formation enthalpies by 0.08 eV per atom and volumes by 2% on average. Its competing phases and elements may have used any of our builds. Put on one zero, their energies agreed within 0.13 meV per atom in nine of ten, but about one magnetic run in fifty ended in another state."}, "notes": ["A learned potential took the relaxation's first steps, and DFT finished it. No distortion of lower symmetry was looked for, except any that an order of spins or orbitals brings, so the crystal may be unstable against one.", "The hull is built from a list of measured and predicted phases of these elements, in the same method. Most of those were relaxed by a learned potential and then loosely by DFT, which in a few left the potential's cell as it was.", "In our tests the cohesive energies of 22 transition metals missed by 0.4 eV per atom on average, and a compound carries its elements' errors in proportion.", "The states at the Fermi level are averaged over about 0.1 eV.", "The formation energy is relative to ω-Ti (lower in r²SCAN than its usual form), ferromagnetic bcc Fe and black P (measured enthalpies usually start from red P or else from white P, which lies higher).", "Our list of phases has no other structure of this formula, so none was compared.", "r²SCAN puts the magnetic metals Cr, Fe and Co too low in energy beside many of their compounds, so one that has been made can seem unstable, most of all where that element is among its competing phases. In our tests, the formation energies of CoSb, Co₂P, Zr₂Co, HfCo₂, FeGe, FeSi and Cr₃Si lay about 0.1 to 0.2 eV per atom above measured ones, but those of Pt's alloys with Cr or Fe (CrPt₃, FePt, FePt₃ and Fe₃Pt) lay about as far below.", "r²SCAN can give a metal moments that are too large, or that the real one lacks, and can choose the wrong order."], "caution": "Some of these results are doubtful; see the notes after them.", "structure": {"cell": {"a": 3.704, "c": 5.725}, "sites": [["Ti", "1a", 0, 0, 0], ["Fe", "2d", "1/3", "2/3", 0.3478], ["P", "2d", "1/3", "2/3", 0.7448]], "relaxed_in": "r²SCAN", "before_relaxation": {"source": "a guess, made by putting other elements into a known structure and scaling its cell", "space_group": "P-3m1", "cell": {"a": 3.63, "c": 5.755}, "sites": [["Ti", "1a", 0, 0, 0], ["Fe", "2d", "1/3", "2/3", 0.3572], ["P", "2d", "1/3", "2/3", 0.7485]]}}, "values": {"formation_energy_eV_per_atom": -0.641, "energy_above_hull_meV_per_atom": 139, "cohesive_energy_eV_per_atom": 4.8, "band_gap_eV": 0.0, "states_at_fermi_level_per_eV_per_atom": 0.65, "unenhanced_sommerfeld_coefficient_mJ_per_K2_per_mol_of_atoms": 1.52, "density_g_per_cm3": 5.41, "volume_Å3_per_atom": 13.6, "magnetic_order": "antiferromagnetic", "kind_of_order_is_decided_in_this_method": true, "net_moment_μB_per_formula_unit": 0.0, "dimensions_of_bonding": 3, "is_polar": false, "nearest_neighbours_Å": {"Fe–P": 2.2, "Ti–P": 2.59}, "neighbours": {"Ti": "6 P at 2.59 Å and 6 Fe at 2.92 Å [TiP₆ octahedron]", "Fe": "4 P (3 at 2.20 and 1 at 2.27 Å), 3 Fe at 2.76 Å and 3 Ti at 2.92 Å [FeP₄ tetrahedron, angles 104 to 114°]", "P": "4 Fe (3 at 2.20 and 1 at 2.27 Å) and 3 Ti at 2.59 Å"}, "shortest_distances_of_other_pairs_Å": {"Ti–Ti": 3.7}, "lowest_mixture_of_other_formulas": [{"formula": "TiFeP", "space_group": "P-62m", "share_of_atoms": 0.6, "formation_energy_eV_per_atom": -1.001, "structure_is_from": "the Materials Project"}, {"formula": "FeP", "space_group": "Pnma", "share_of_atoms": 0.4, "formation_energy_eV_per_atom": -0.45, "structure_is_from": "the Materials Project"}], "energy_above_that_mixture_meV_per_atom": 139}, "notes_on_the_results": {"notes": ["Through its 6 P, Ti shares edges with 6 Ti and 6 Fe, and corners with 12 Fe. Through its 4 P, Fe shares edges with 3 Ti and 3 Fe, and corners with 6 Ti and 6 Fe (Fe–P–Fe 114°).", "In its magnetic order, a distortion strains the crystal by up to 0.3%, which is averaged out in the structure that is given."]}, "run_times": {"relaxation_and_ground_state": ["The learned potential PET-OMat, first guess at the structure, which DFT may not use (5 atoms): 11 s on 4 vCPUs (AMD EPYC).", "r²SCAN single point, 23 runs: from 4 s (5 atoms, 847 k-points, light settings) to 25 s (10 atoms, 432 k-points, spin-polarised, light settings) on 4 vCPUs (AMD EPYC), summing to 4.0 min.", "r²SCAN single point, 16 runs (spin-polarised): from 6 s (10 atoms, 486 k-points, light settings) to 43 s (20 atoms, 576 k-points) on 16 vCPUs (AMD EPYC), summing to 4.6 min.", "r²SCAN relaxation, 9 runs (spin-polarised): from 8 s (5 atoms, 700 k-points, 6 steps) to 41 s (20 atoms, 144 k-points, 10 steps) on 16 vCPUs (AMD EPYC), summing to 3.0 min.", "r²SCAN relaxation (5 atoms, 700 k-points, 7 steps): 10 s on 4 vCPUs (AMD EPYC).", "r²SCAN single point, 2 runs (spin-polarised, light settings): 16 s (5 atoms, 700 k-points) and 37 s (10 atoms, 400 k-points) on 4 vCPUs (AMD EPYC).", "r²SCAN single point with band energies (10 atoms, 1,152 k-points, bands at 427 k-points, spin-polarised): 47 s on 16 vCPUs (AMD EPYC).", "Together these used 2.6 vCPU-hours."]}}